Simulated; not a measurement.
{"formula": "MoP", "space_group": "P-6m2", "property": "surface energy and work function", "of": {"face": "(1 0 -1 0)", "terminations": ["Mo, with P at 0.93 Å beneath it as cut", "P, with Mo at 0.93 Å beneath it as cut"]}, "method": {"name": "r²SCAN on a slab", "program": "dft", "known_error": "In our r²SCAN tests, work functions were 0.2 eV too low on average and up to 0.7 (37 faces of 16 crystals), and five elements' mean surface energies within 21% of measurement; compounds' are untested."}, "notes": ["The surface stress is rough: in our test on one face of a metal, it went from 0.8 to 1.9 N/m with the mesh and the thickness.", "The cut breaks 19.4 Mo–Mo (3.23 Å) and 19.4 Mo–P (2.45 Å) bonds per nm², for the two new faces together.", "The slab's two sides differ, so its energy and stress are their means, and any pair of numbers is in the order of the terminations.", "The slab is bare and stoichiometric. A learned potential (PET-OMat) chose its cut and starting positions, from which r²SCAN relaxed it, with its middle held. A reconstruction may have been missed, and no other thickness was tried."], "values": {"mean_surface_energy_J_per_m2": 2.29, "work_function_eV": [4.26, 5.38], "mean_tensile_surface_stress_averaged_over_directions_N_per_m": 0.8, "outer_atoms_move_out_from_slab_middle_A": [{"Mo": -0.21}, {"P": 0.06}]}, "structure": {"cell": {"a": 3.235, "c": 3.182}, "sites": [["Mo", "1a", 0, 0, 0], ["P", "1d", "1/3", "2/3", 0.5]], "relaxed_in": "r²SCAN", "starting_structure": "a measured one from the Crystallography Open Database", "slab": {"atoms": 12, "thickness_A": 16.8, "surface_cell": {"a": 3.18, "b": 3.23, "gamma": 90.0}}}, "ground_state": {"method": "r²SCAN", "program": "dft", "energy_above_hull_meV_per_atom": 0, "magnetic_order": "none"}, "run_times": {"this_property": ["The learned potential PET-OMat, first guess at the structure, which DFT may not use (2 atoms): 10 s on 4 vCPUs (AMD EPYC).", "The learned potential PET-OMat, screening and relaxations of candidate slabs, 3 runs (at most 112 atoms): from 19 s (1 face) to 70 s (12 faces) on 16 vCPUs, summing to 1.9 min.", "r²SCAN relaxation in a fixed cell, 4 runs (cell with vacuum): from 9 s (10 atoms, 144 k-points, 4 steps) to 77 s (14 atoms, 144 k-points, 4 steps) on 16 vCPUs, summing to 2.9 min.", "r²SCAN single point, 3 runs (cell with vacuum): from 20 s (14 atoms, 289 k-points) to 22 s (12 atoms, 289 k-points) on 16 vCPUs, summing to 64 s.", "r²SCAN single point, 5 runs: from 4 s (2 atoms, 6,069 k-points) to 50 s (2 atoms, 8,959 k-points) on 4 vCPUs (AMD EPYC), summing to 95 s.", "Together these used 1.7 vCPU-hours.", "These runs were for 4 cuts of its faces together."]}}